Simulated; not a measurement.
{"formula": "Ca2TiPt7P3", "space_group": "I-4m2", "property": "plasma frequency and Fermi velocity", "method": {"name": "r²SCAN", "program": "The DFT code and BoltzTraP2 26.3.1", "known_error": "In our tests on 28 metals, its plasma frequencies missed the measured ones by 13% in the median and were mostly too high, most of all in the magnets Fe and FeSn, at 1.7 and 2.6 times the measured."}, "notes": ["BoltzTraP2 interpolated the bands from 106 irreducible k-points. The sums over the Fermi surface are at 300 K, without spin–orbit coupling. The plasma frequency is Drude's, unscreened. All electrons are taken to have one mean free path λ, which isn't calculated. Correlations that make electrons heavier are left out."], "structure": {"cell": {"a": 4.02, "c": 27.064}, "sites": [["Ca", "4e", 0, 0, 0.1667], ["Ti", "2a", 0, 0, 0], ["Pt", "2b", 0, 0, 0.5], ["Pt", "4e", 0, 0, 0.293], ["Pt", "4f", 0, 0.5, 0.0706], ["Pt", "4f", 0, 0.5, 0.5717], ["P", "2c", 0, 0.5, 0.25], ["P", "4e", 0, 0, 0.3776]], "relaxed_in": "r²SCAN", "starting_structure": "a calculated one, made by putting other elements into a structure from the Materials Project or the Crystallography Open Database and relaxing it with the learned potential PET-OMat"}, "values": {"plasma_frequency_eV": 2.55, "rms_fermi_velocity_1e5_m_per_s": 3.14, "resistivity_times_mean_free_path_1e-16_ohm_m2": 26.3, "lowest_plasma_frequency_eV": 1.71, "highest_plasma_frequency_eV": 2.88, "resistivity_times_mean_free_path_along_best_axis_1e-16_ohm_m2": 20.3, "resistivity_times_mean_free_path_along_worst_axis_1e-16_ohm_m2": 63.4}, "ground_state": {"method": "r²SCAN", "program": "dft", "energy_above_hull_meV_per_atom": 0, "magnetic_order": "none"}, "notes_on_the_results": {"notes": ["The plasma frequency is 2.88 eV in the ab plane and 1.71 along c, with a root mean square of 2.55. On their own k-mesh, these sums have 0.42 states per eV and atom at the Fermi level.", "The resistivity times λ is 20.3 × 10⁻¹⁶ Ω m² in the ab plane and 63.4 along c, with a harmonic mean of 26.3."]}, "run_times": {"this_property": ["r²SCAN single point with band energies (13 atoms, 200 k-points, bands at 45 k-points): 24 s on 4 vCPUs (AMD EPYC).", "r²SCAN single point with band energies, 2 runs (13 atoms, 200 k-points): 26 s (bands at 106 k-points) and 36 s (bands at 320 k-points) on 16 vCPUs (AMD EPYC).", "BoltzTraP2, band interpolation and Boltzmann transport, 2 runs (13 atoms, 7 bands): 3 s (45 irreducible k-points) and 3 s (106 irreducible k-points) on 4 vCPUs (AMD EPYC).", "Together these used 19 vCPU-minutes."]}}